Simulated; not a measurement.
{"formula": "LaAlO3", "space_group": "R-3c", "property": "a dopant's or impurity's charge states, levels and formation energy", "of": {"defect": "Pd on Al's site"}, "series": ["Guests on Al's site in LaAlO3 (R-3c)", "Pd on Al's site in different crystals"], "results": {"r²SCAN": {"method": {"name": "r²SCAN supercell at one k-point, searched from several starting structures in PBEsol, corrected for its size, and set against HSE06's band edges, with the energies of the states that are stable or nearly so from a larger supercell of 200 atoms", "program": "VASP 6.6.1 for the supercells and the alignment of the band edges, and our DFT code for the host's permittivities, gap in HSE06 and competing phases, with our own scripts for the search, the relaxations and the size correction", "known_error": "As it's run here, against 33 measured levels of 4d and 5d metals on a site (21 in Si or Ge), this method was 0.18 eV off on average, or 14% of the gap (35% at worst), and mostly too high, where guessing mid-gap is 26% off. Any that it didn't find in the gap (5) count as at its edge. That passed our mark. The tests of the method as it's run here weren't blind: the calculation, and our rules for which values count, were refined after results on those cases had been seen, though nothing was fitted to them. Formation energies were checked only for 8 interstitial 3d metals in Si, and were 0.43 eV (16%) from measured ones on average, and mostly too low.", "formation_energies": "They are VASP's, all lowered by 0.11 eV, which is our DFT code's difference from it on single points at a charge of +1, each with its own elements. That is because VASP's PAW files here are lighter."}, "values": {"host_band_gap_in_HSE06_eV": 5.32, "stable_charges": [1, 0, -1, -3], "transition_levels": [{"charges": "+1/0", "above_valence_band_eV": 2.86, "below_conduction_band_eV": 2.46}, {"charges": "0/-1", "above_valence_band_eV": 3.16, "below_conduction_band_eV": 2.16}, {"charges": "-1/-3", "above_valence_band_eV": 4.23, "below_conduction_band_eV": 1.09}], "formation_energy_with_fermi_level_at_valence_band_top_eV": {"+1": -0.87, "0": 1.99, "-1": 5.14, "-2": 9.87, "-3": 13.61}, "formation_energy_with_fermi_level_in_mid_gap_eV": 1.79, "growth_for_these_energies": {"favours_the_defect": "most", "chemical_potentials_from_elements_at_0_K_eV": {"Pd": -0.51, "Al": -7.22}, "in_equilibrium_with": ["O₂ gas at 1000 K and 1 bar", "solid La₂Pd₂O₅ from the Materials Project"]}, "unpaired_electrons": {"+1": 0, "0": 1, "-1": 2, "-3": 0}}, "bader_charges": {"method": "Bader's partition of r²SCAN's density in our DFT code, on VASP's structures and spins, in units of e. They are usually much smaller than formal charges.", "by_the_cell's_charge": {"+1": {"guest": 1.52, "atom_that_it_replaces": 2.6, "nearest_neighbours": [{"element": "O", "count": 6, "mean_charge": -1.3, "in_the_perfect_crystal": -1.58}]}, "0": {"guest": 1.28, "atom_that_it_replaces": 2.6, "nearest_neighbours": [{"element": "O", "count": 6, "mean_charge": -1.37, "in_the_perfect_crystal": -1.58}]}, "−1": {"guest": 1.03, "atom_that_it_replaces": 2.6, "nearest_neighbours": [{"element": "O", "count": 6, "mean_charge": -1.43, "in_the_perfect_crystal": -1.58}]}, "−3": {"guest": 0.2, "atom_that_it_replaces": 2.6, "nearest_neighbours": [{"element": "La", "count": 1, "mean_charge": 1.91, "in_the_perfect_crystal": 2.15}, {"element": "O", "count": 3, "mean_charge": -1.4, "in_the_perfect_crystal": -1.58}]}}}, "second_code": {"method": "Our DFT code repeated the stable states in r²SCAN as single points on VASP's structures and spins, with its own PAW files and its own energies of the elements. It then searched each for a lower electronic state, with the spin free and the atoms held. The structures, the band edges, any change in a larger supercell and any hydrogen-like estimate are taken from the first calculation, so those aren't checked.", "levels_above_valence_band": {"(+1/0)": {"VASP_eV": 2.86, "dft_eV": 2.86, "difference_as_percent_of_the_gap": 0.1}, "(0/−1)": {"VASP_eV": 3.16, "dft_eV": 3.13, "difference_as_percent_of_the_gap": -0.5}, "(−1/−3)": {"VASP_eV": 4.23, "dft_eV": 4.22, "difference_as_percent_of_the_gap": -0.3}}, "formation_energy_from_the_elements_in_mid_gap": {"VASP_eV": 8.62, "dft_eV": 8.51, "difference_as_percent": -1.3}, "search_by_charge": {"+1": "It found no state more than 0.05 eV lower.", "0": "It found no state more than 0.05 eV lower.", "−1": "It found no state more than 0.05 eV lower.", "−3": "It found no state more than 0.05 eV lower."}}, "g0w0": {"method": "Our DFT code ran G₀W₀ from r²SCAN, without spin–orbit coupling, on the host's own cell, with a k-mesh of 3×3×3, and on the defect's closed shells, with the supercell's 80 sites and one k-point. A closed shell's quasiparticle gives the level with the atoms held, and our own code corrects that for the cell's size, taking its charge as a point. VASP's energy of the relaxation that follows is added where an electron leaves, and subtracted where one arrives. A level that takes several electrons at once is the mean of its steps. These levels weren't converged in the cell's size or checked against measurements, and a d or f level can depend strongly on the functional from which G₀W₀ starts.", "host's_gap_eV": 5.89, "levels": {"(+1/0)": {"r²SCAN's_level_as_percent_of_HSE06's_gap": 54, "G₀W₀'s_level_above_its_valence_band_eV": 2.79, "as_percent_of_its_gap": 47, "steps": [{"from_charge": 1, "to_charge": 0, "G₀W₀'s_level_with_the_atoms_held_eV": 3.98, "r²SCAN's_relaxation_energy_eV": 1.2, "change_in_a_larger_supercell_eV": 0.01}]}}}}, "HSE06": {"method": {"name": "HSE06 supercell at one k-point, with the atoms relaxed from where r²SCAN left them after a search in PBEsol, and also from where the other hybrid did, and corrected for its size, with r²SCAN's changes of energy in a larger supercell of 200 atoms", "program": "Our DFT code, after the semilocal runs in VASP 6.6.1, with our own scripts for the search, the relaxations and the size correction", "known_error": "As it's run here, against 33 measured levels of 4d and 5d metals on a site (21 in Si or Ge), this method was 0.12 eV off on average, or 10% of the gap (32% at worst), and mostly too high, where guessing mid-gap is 26% off. Any that it didn't find in the gap (6) count as at its edge. That passed our mark. The tests of the method as it's run here weren't blind: the calculation, and our rules for which values count, were refined after results on those cases had been seen, though nothing was fitted to them."}, "values": {"host_band_gap_eV": 5.48, "stable_charges": [1, 0, -1, -3], "transition_levels": [{"charges": "+1/0", "above_valence_band_eV": 2.63, "below_conduction_band_eV": 2.85}, {"charges": "0/-1", "above_valence_band_eV": 2.96, "below_conduction_band_eV": 2.52}, {"charges": "-1/-3", "above_valence_band_eV": 4.24, "below_conduction_band_eV": 1.24}], "capture_of_a_carrier": {"charge_before": 1, "captures": "electron", "zero_phonon_line_eV": 2.85, "relaxation_energy_eV": 1.36, "mean_phonon_energy_meV": 85, "huang_rhys_factor": 16.1, "classical_barrier_to_nonradiative_capture_eV": 0.41, "emission_peak_if_radiative_eV": 1.49, "emission_width_at_300_K_eV": 0.83}}}, "DD-RSH-CAM": {"method": {"name": "DD-RSH-CAM supercell at one k-point, with the atoms relaxed from where r²SCAN left them after a search in PBEsol, and also from where the other hybrid did, and corrected for its size, with r²SCAN's changes of energy in a larger supercell of 200 atoms", "program": "Our DFT code, after the semilocal runs in VASP 6.6.1, with our own scripts for the search, the relaxations and the size correction", "known_error": "As it's run here, against 31 measured levels of 4d and 5d metals on a site (21 in Si or Ge), this method was 0.17 eV off on average, or 13% of the gap (32% at worst), and mostly too high, where guessing mid-gap is 25% off. Any that it didn't find in the gap (6) count as at its edge. That passed our mark. It gave no value for 2 more. The tests of the method as it's run here weren't blind: the calculation, and our rules for which values count, were refined after results on those cases had been seen, though nothing was fitted to them."}, "values": {"host_band_gap_eV": 6.42, "stable_charges": [1, 0, -1, -3], "transition_levels": [{"charges": "+1/0", "above_valence_band_eV": 3.04, "below_conduction_band_eV": 3.37}, {"charges": "0/-1", "above_valence_band_eV": 3.26, "below_conduction_band_eV": 3.16}, {"charges": "-1/-3", "above_valence_band_eV": 5.19, "below_conduction_band_eV": 1.23}], "capture_of_a_carrier": {"charge_before": -1, "captures": "hole", "zero_phonon_line_eV": 3.26, "relaxation_energy_eV": 1.36, "mean_phonon_energy_meV": 78, "huang_rhys_factor": 17.5, "classical_barrier_to_nonradiative_capture_eV": 0.67, "emission_peak_if_radiative_eV": 1.9, "emission_width_at_300_K_eV": 0.8}}}}, "formation_energy_from_the_elements_in_mid_gap": {"about": "The guest comes from its element at 0 K, and any atom that it replaces returns to its own, so no compound limits their chemical potentials. The Fermi level is in the middle of HSE06's gap, and each method has its own lowest charge there. The elements have r²SCAN's structures and magnetic orders in each method, but for weak moments and moves worth under 0.05 eV, and any change that r²SCAN found in a larger supercell is added in each. Unless it's noted otherwise, the r²SCAN and rev-vdW-DF2 values are VASP's, shifted by our DFT code's difference from it on single points in r²SCAN. The HSE06 value comes from the same code and supercells as its levels, with no dispersion forces. The rev-vdW-DF2 value comes from single points in VASP on r²SCAN's structures and spins, at each charge within 0.5 eV of the lowest in r²SCAN. HSE06's and rev-vdW-DF2's formation energies haven't been checked against measurements. The charge in mid-gap is +1 in r²SCAN, 0 in HSE06, +1 in rev-vdW-DF2. HSE06's value rests on elemental Pd, and a hybrid is poorly suited to a metal with partly filled d bands.", "r²SCAN": {"program": "VASP, shifted towards our DFT code", "charge": 1, "energy_eV": 8.51}, "HSE06": {"program": "our DFT code", "charge": 0, "energy_eV": 8.45, "by_charge_with_fermi_level_at_valence_band_top_eV": {"+1": 5.82, "0": 8.45, "−1": 11.4, "−3": 19.88}}, "rev-vdW-DF2": {"program": "VASP, shifted towards our DFT code", "charge": 1, "energy_eV": 8.35}, "agreement": {"on_the_sign": "they agree", "spread_eV": 0.16, "spread_as_percent_of_the_mean_size": 2}}, "explaining_quantities": {"about": "These are for the first supercell, and the charges that came out stable, except those whose energy is only an estimate. Each functional relaxes from the last one's structure, and stops once it's predicted to gain under 8 meV more (16 in r²SCAN, after its first step), so distances may be a few hundredths of an Å off its own minimum, or still the last one's. One k-point can split bonds that should be equal, by as much as 6% for a soft centre in a narrow gap, and so a splitting of that size doesn't show a real distortion. A guest's move off its site may be false too. Orbitals are Kohn–Sham ones at the supercell's one k-point, which misses the band edges, and count from that functional's own valence-band top with no correction for the cell's charge, so they aren't transition levels. The nearest atoms needn't all be bonded.", "host_band_edges_on_r²SCAN's_structure_with_the_mean_potentials_aligned": {"r²SCAN": {"valence_band_top_eV": 0.0, "conduction_band_bottom_eV": 4.39}, "HSE06": {"valence_band_top_eV": -0.78, "conduction_band_bottom_eV": 4.54}}, "host_static_permittivity_in_r²SCAN_principal_values": [26.1, 26.1, 29.2], "r²SCAN": {"moments_and_shares": "within VASP's atomic spheres", "nearest_atoms_of_the_replaced_atom_Å": {"O": [1.9, 1.9, 1.9, 1.9, 1.9, 1.9]}, "by_charge": {"+1": {"nearest_atoms_Å": {"O": [1.97, 1.97, 1.97, 1.97, 1.97, 1.97]}, "guest_off_its_site_Å": 0.0, "largest_move_of_a_host_atom_Å": 0.15, "the_cell's_moment_μB": 0, "highest_filled_orbital": {"eV": -0.13, "percent_on_the_guest": 1}, "lowest_empty_orbital": {"eV": 2.49, "percent_on_the_guest": 54}}, "0": {"nearest_atoms_Å": {"O": [1.99, 1.99, 2.0, 2.0, 2.13, 2.13]}, "guest_off_its_site_Å": 0.0, "largest_move_of_a_host_atom_Å": 0.29, "the_cell's_moment_μB": 1, "moment_on_the_guest_μB": 0.61, "highest_filled_orbital": {"eV": 1.76, "percent_on_the_guest": 53}, "lowest_empty_orbital": {"eV": 2.63, "percent_on_the_guest": 57}}, "-1": {"nearest_atoms_Å": {"O": [2.1, 2.1, 2.1, 2.1, 2.12, 2.12]}, "guest_off_its_site_Å": 0.0, "largest_move_of_a_host_atom_Å": 0.3, "the_cell's_moment_μB": 2, "moment_on_the_guest_μB": 1.34, "highest_filled_orbital": {"eV": 2.1, "percent_on_the_guest": 56}, "lowest_empty_orbital": {"eV": 3.96, "percent_on_the_guest": 70}}, "-3": {"nearest_atoms_Å": {"O": [2.05, 2.08, 2.73, 2.77], "La": [2.48]}, "guest_off_its_site_Å": 0.98, "largest_move_of_a_host_atom_Å": 0.58, "the_cell's_moment_μB": 0, "highest_filled_orbital": {"eV": 2.22, "percent_on_the_guest": 66}, "lowest_empty_orbital": {"eV": 4.97, "percent_on_the_guest": 1}}}}, "HSE06": {"moments_and_shares": "Hirshfeld's and Voronoi's, in our DFT code", "nearest_atoms_of_the_replaced_atom_Å": {"O": [1.9, 1.9, 1.91, 1.91, 1.91, 1.91]}, "by_charge": {"+1": {"nearest_atoms_Å": {"O": [1.96, 1.95, 1.96, 1.96, 1.96, 1.96]}, "guest_off_its_site_Å": 0.0, "largest_move_of_a_host_atom_Å": 0.14, "the_cell's_moment_μB": 0, "highest_filled_orbital": {"eV": -0.12, "percent_on_the_guest": 0}, "lowest_empty_orbital": {"eV": 3.88, "percent_on_the_guest": 47}}, "0": {"nearest_atoms_Å": {"O": [1.98, 1.98, 1.99, 1.99, 2.13, 2.12]}, "guest_off_its_site_Å": 0.0, "largest_move_of_a_host_atom_Å": 0.28, "the_cell's_moment_μB": 1, "moment_on_the_guest_μB": 0.61, "highest_filled_orbital": {"eV": 1.59, "percent_on_the_guest": 41}, "lowest_empty_orbital": {"eV": 4.09, "percent_on_the_guest": 52}}, "-1": {"nearest_atoms_Å": {"O": [2.1, 2.1, 2.1, 2.1, 2.12, 2.12]}, "guest_off_its_site_Å": 0.0, "largest_move_of_a_host_atom_Å": 0.29, "the_cell's_moment_μB": 2, "moment_on_the_guest_μB": 1.35, "highest_filled_orbital": {"eV": 1.9, "percent_on_the_guest": 46}, "lowest_empty_orbital": {"eV": 5.42, "percent_on_the_guest": 61}}, "-3": {"nearest_atoms_Å": {"O": [2.07, 2.08, 2.77, 2.79], "La": [2.46]}, "guest_off_its_site_Å": 1.0, "largest_move_of_a_host_atom_Å": 0.57, "the_cell's_moment_μB": 0, "highest_filled_orbital": {"eV": 2.21, "percent_on_the_guest": 58}, "lowest_empty_orbital": {"eV": 6.17, "percent_on_the_guest": 2}}}}, "DD-RSH-CAM": {"moments_and_shares": "Hirshfeld's and Voronoi's, in our DFT code", "nearest_atoms_of_the_replaced_atom_Å": {"O": [1.9, 1.9, 1.9, 1.9, 1.91, 1.91]}, "by_charge": {"+1": {"nearest_atoms_Å": {"O": [1.95, 1.95, 1.95, 1.95, 1.95, 1.95]}, "guest_off_its_site_Å": 0.0, "largest_move_of_a_host_atom_Å": 0.13, "the_cell's_moment_μB": 0, "highest_filled_orbital": {"eV": -0.13, "percent_on_the_guest": 0}, "lowest_empty_orbital": {"eV": 5.19, "percent_on_the_guest": 48}}, "0": {"nearest_atoms_Å": {"O": [1.98, 1.98, 1.98, 1.98, 2.12, 2.12]}, "guest_off_its_site_Å": 0.0, "largest_move_of_a_host_atom_Å": 0.27, "the_cell's_moment_μB": 1, "moment_on_the_guest_μB": 0.65, "highest_filled_orbital": {"eV": 1.29, "percent_on_the_guest": 36}, "lowest_empty_orbital": {"eV": 5.33, "percent_on_the_guest": 52}}, "-1": {"nearest_atoms_Å": {"O": [2.1, 2.1, 2.1, 2.1, 2.12, 2.12]}, "guest_off_its_site_Å": 0.0, "largest_move_of_a_host_atom_Å": 0.29, "the_cell's_moment_μB": 2, "moment_on_the_guest_μB": 1.42, "highest_filled_orbital": {"eV": 1.48, "percent_on_the_guest": 39}, "lowest_empty_orbital": {"eV": 6.85, "percent_on_the_guest": 8}}, "-3": {"nearest_atoms_Å": {"O": [2.08, 2.09, 2.78, 2.8], "La": [2.48]}, "guest_off_its_site_Å": 0.99, "largest_move_of_a_host_atom_Å": 0.58, "the_cell's_moment_μB": 0, "highest_filled_orbital": {"eV": 2.33, "percent_on_the_guest": 58}, "lowest_empty_orbital": {"eV": 7.22, "percent_on_the_guest": 2}}}}}, "structure": {"host": {"relaxed_in": "r²SCAN", "relaxed_by": "our DFT code", "cell": {"a": 5.369, "c": 13.111}, "sites": [["La", "6a", 0, 0, 0.25], ["Al", "6b", 0, 0, 0], ["O", "18e", 0.47, 0, 0.25]], "starting_structure": "a measured one from the Crystallography Open Database"}, "defect_in_r²SCAN": {"supercell_vectors_Å": [[-5.369, 3.1, 8.74], [-5.369, -3.1, -8.74], [0.0, -6.199, 8.74]], "the_16_nearest_atoms_from_the_guest_by_charge_Å": {"+1": [["O", -1.22, 1.03, -1.15], ["O", 0.27, 1.6, 1.12], ["O", -0.27, -1.6, -1.12], ["O", -1.53, -0.54, 1.13], ["O", 1.22, -1.03, 1.15], ["O", 1.53, 0.53, -1.13], ["La", 0.0, 0.0, -3.3], ["La", 0.0, 0.0, 3.3], ["La", -2.74, -1.57, -1.1], ["La", 2.74, 1.57, 1.1], ["La", -2.74, 1.59, 1.1], ["La", 2.74, -1.6, -1.1], ["La", 0.01, 3.17, -1.1], ["La", -0.01, -3.17, 1.1], ["Al", -2.72, -1.57, 2.21], ["Al", -2.72, 1.57, -2.21]], "0": [["O", 1.39, 0.57, -1.31], ["O", -1.39, -0.58, 1.31], ["O", -1.4, 1.04, -0.97], ["O", 1.4, -1.04, 0.97], ["O", -0.37, -1.72, -1.2], ["O", 0.37, 1.72, 1.2], ["La", 0.0, -0.02, -3.28], ["La", -0.01, 0.03, 3.29], ["La", -0.01, 3.11, -1.08], ["La", 0.01, -3.11, 1.08], ["La", -2.7, 1.57, 1.11], ["La", 2.7, -1.57, -1.11], ["La", -2.72, -1.56, -1.1], ["La", 2.73, 1.56, 1.1], ["Al", 2.71, 1.57, -2.2], ["Al", -2.71, -1.57, 2.21]], "-1": [["O", 1.48, 0.59, -1.38], ["O", -1.48, -0.59, 1.38], ["O", 1.47, -1.11, 1.02], ["O", -1.47, 1.11, -1.02], ["O", -0.39, -1.71, -1.19], ["O", 0.39, 1.71, 1.19], ["La", 0.01, -0.01, -3.26], ["La", -0.01, 0.01, 3.26], ["La", -0.01, 3.08, -1.08], ["La", 0.01, -3.08, 1.09], ["La", 2.69, -1.54, -1.08], ["La", -2.69, 1.54, 1.08], ["La", -2.72, -1.54, -1.08], ["La", 2.72, 1.54, 1.08], ["Al", 2.73, 1.57, -2.23], ["Al", 0.01, 3.15, 2.22]], "-3": [["O", 1.92, 0.69, 0.06], ["O", -0.48, -1.99, 0.06], ["O", -1.57, 1.36, 0.05], ["La", -0.04, 0.03, -2.48], ["O", 1.29, -1.0, 2.19], ["O", -1.58, -0.6, 2.19], ["O", 0.19, 1.7, 2.18], ["La", 2.63, -1.49, -0.07], ["La", -0.04, 3.08, -0.06], ["La", -2.7, -1.48, -0.06], ["O", 1.23, -2.14, -2.26], ["Al", -0.05, -3.15, -1.24], ["O", 1.22, 2.2, -2.26], ["O", -2.54, 0.03, -2.26], ["Al", 2.73, 1.62, -1.23], ["Al", -2.78, 1.64, -1.24]]}}}, "notes": {"on all the methods": ["Charges from +1 to −3 were calculated, in a supercell of 80 atoms whose images lie 10.7 Å apart. There, at one mean-value k-point, away from Γ, VASP relaxed 64 defect structures with PBEsol, and then, with r²SCAN, the best at each charge that the defect held. A relaxation stops, often at its first step in the second functional, once it is predicted to gain under 4 meV more in the first or 8 meV in the second (16 after its first step), and that gain is counted. One that runs out of steps may have up to 50 meV left. The size correction (after Kumagai and Oba) uses a static permittivity of 26 to 29 by axis. Of the structures in PBEsol, 36 began from random distortions, at charges of +1, 0, −1, −2 and −3, and one of these came to no usable end. Where PBEsol left other forms near the best there, the lowest few were relaxed in r²SCAN too. Last, eight in PBEsol began from the best structure of a nearby charge. That stage found no clearly lower state that is counted. Since the first supercell's size can decide between close structures, one more of them, at a charge of 0, was relaxed in r²SCAN in a larger one too. No clearly lower state came of that.", "Only the nearest neighbours are listed, so longer bonds may be left out.", "Every value leaves out spin–orbit coupling, which in r²SCAN hardly changes the host's gap.", "The host was relaxed with its symmetry kept. On a coarser k-mesh that both codes took, VASP's gap with the supercell's PAW files differs from our DFT code's in HSE06 by +0.005 eV (+0.1%), and in DD-RSH-CAM by +0.012 eV (+0.2%).", "DD-RSH-CAM's share of exact exchange comes from the electronic permittivity in r²SCAN, and wasn't made self-consistent. Fitted to the screening in the random-phase approximation on r²SCAN's bands, its inverse range is 1.53 Å⁻¹.", "The search can still miss a lower structure. In 91 settled defects of a random sample, twelve further random starting structures at each charge that they held lowered the least energy at some Fermi level by over 0.1 eV in 11, in r²SCAN's first supercell. The median of those falls was 0.4 eV (17% of the gap), and the largest 1.9 eV. Counting unstable charges too, 27 of 424 states fell by over 0.1 eV. This record's values include no such further random structures.", "To scale any error here, 0.1 eV is 1.9% of this crystal's gap in HSE06. The tests and other runs of ours that the methods' notes cite mostly used earlier builds of the programs."], "on r²SCAN": ["Aligned by the mean electrostatic potential, HSE06's valence-band top lies 0.78 eV below r²SCAN's, and its conduction-band bottom 0.14 eV above r²SCAN's, whose gap is 4.39 eV with the supercell's settings. Unless it is said below, a deep level stays put while those edges move, so its depth changes by that edge's shift.", "With r²SCAN, VASP also relaxed the states that are stable or nearly so in a larger supercell, of 200 atoms whose images lie 14.2 Å apart, and corrected them likewise. That changed their energies by +0.03 eV at +1, +0.03 eV at 0, −0.03 eV at −1, −0.19 eV at −2 and −0.40 eV at −3. The results include those changes, while the structures and the relaxation that follows a capture are the first cell's. Any other charge takes the change of the nearest one that was repeated. Counting from the valence-band top, the first cell alone gave (+1/0) at 2.85 eV; (0/−1) at 3.23 eV; (−1/−3) at 4.41 eV. A still larger cell might move (−1/−3) by up to as much again, either way.", "The level (−1/−3) takes more than one electron at once (negative U), and there the charge −2 lies 0.50 eV higher.", "At a charge of −1, with two unpaired electrons and 67% of the atoms' spin on one Pd, it has 6 O at 2.11 Å, where Al had 6 O at 1.90 Å. At a charge of 0, with one unpaired electron and 62% of the atoms' spin on one Pd, it has 6 O at 1.99 to 2.13 Å, where Al had 6 O at 1.90 Å. At a charge of +1, it has 6 O at 1.97 Å, where Al had 6 O at 1.90 Å.", "Of that relaxation, 0.38 eV is the correction for the cell's size, mostly for the ions' polarisation beyond it. The motion and its forces are only those within the cell. By the forces that set off that motion, the phonons' mean energy is 69 meV, and so the Huang–Rhys factor is 17. That makes the band 0.67 eV wide at half its height in the cold, and 0.71 eV at 300 K. The two states' parabolas cross 0.61 eV up, which is the classical barrier to capture without light. Any error in HSE06's gap passes into these energies. Stiff modes rule the phonons' mean energy, so the Huang–Rhys factor is a lower bound. This isn't the light of a transition within Pd's own d or f shells, which wasn't calculated. The hole is taken from its band's edge, though by this method it first traps itself in this crystal, by 0.36 eV, which would lower the zero-phonon line by as much. In our tests of an earlier version of this method in GaN, emission peaks were 0.15 to 0.9 eV too low, or 4 to 26% of its gap.", "At a charge of +1 at least one starting structure didn't settle, or moved atoms too far out for this cell, and is left out. Where Pd has a partly filled d or f shell, its levels are less sure, since r²SCAN misplaces such a shell. Much of the conduction-band bottom lies on La, whose 4f levels r²SCAN misplaces, so the defect's levels are less sure than usual.", "O₂ is taken as no richer than at 1000 K and 1 bar, and all else is at 0 K. With the Fermi level less than 0.87 eV above the valence-band top, or less than 0.78 eV below the conduction-band bottom, its energy is below zero, so it would form until it had pushed the Fermi level back.", "HSE06 often makes so wide a gap too narrow, by a few tenths of an eV or, in the widest, by over 2 eV, so levels may lie further from one edge or both than is given, and one just inside the true gap may be missed. The edges' error also passes into the formation energies of charged states, and of those with a shallow or localised carrier.", "The chemical potentials rest on energies at 0 K in r²SCAN, by our DFT code, of the elements, the host and any competing phases, each relaxed within its symmetry and searched for lower magnetic states in small cells. Those phases were picked from lists of known and predicted crystals by earlier calculations and learned potentials' estimates, so one may have been missed. Unmeasured cells that seem to be only the host with a little of the guest weren't counted.", "The formation energy depends only on the difference between the two chemical potentials, and other pairs may give the same."], "on HSE06": ["Our DFT code then relaxed the perfect cell and six of the defect's structures in HSE06, on the same lattice. The perfect cell's atoms moved by up to 0.03 Å, which gained 0.03 eV, and the defect's structures were given the same moves beforehand. The valence-band top and the gap of 5.48 eV are HSE06's by our DFT code for the crystal's own cell, whose atoms were relaxed likewise, but on a k-mesh and with its symmetry kept. That widened the gap by 0.16 eV.", "At each structure's end our DFT code searched for a lower electronic state, with the net spin free. The atoms were held in that search, so it can miss a state that is lower only once they have moved. For the states that count it found none more than 0.03 eV lower.", "At a charge of −2 the defect was also relaxed from the structure and spin that it has in DD-RSH-CAM, which gave no clearly lower state that it holds tightly.", "With r²SCAN, VASP also relaxed the states that are stable or nearly so in a larger supercell, of 200 atoms whose images lie 14.2 Å apart, and corrected them likewise. That changed their energies by +0.03 eV at +1, +0.03 eV at 0, −0.03 eV at −1, −0.19 eV at −2 and −0.40 eV at −3. HSE06 wasn't run in that cell, and its energies at those charges are given the same changes. A still larger cell might move a level by up to as much again, either way. Any other charge takes the change of the nearest one that was repeated.", "As the Fermi level rises through the gap, the defect's charge goes from +1 to 0, then −1, then −3. (+1/0) lies 2.63 eV above the valence-band top and 2.85 eV below the conduction-band bottom. (0/−1) lies 2.96 eV above the valence-band top and 2.52 eV below the conduction-band bottom. (−1/−3) lies 4.24 eV above the valence-band top and 1.24 eV below the conduction-band bottom. It takes more than one electron at once (negative U), and there the charge −2 lies 0.38 eV higher.", "At a charge of −1, with two unpaired electrons and 67% of the atoms' spin on one Pd, it has 6 O at 2.11 Å, where Al had 6 O at 1.91 Å. At a charge of 0, with one unpaired electron and 62% of the atoms' spin on one Pd, it has 6 O at 1.98 to 2.13 Å, where Al had 6 O at 1.91 Å. At a charge of +1, it has 6 O at 1.96 Å, where Al had 6 O at 1.91 Å.", "The defect's own relaxation in HSE06 gained 0.04 eV at +1, 0.04 eV at 0, 0.03 eV at −1, 0.05 eV at −2 and 0.03 eV at −3.", "At a charge of +1 the defect can capture an electron from the conduction-band bottom, which frees 2.85 eV. The atoms then move, by 3.7 amu^½ Å in mass-weighted distance, and give 1.36 eV to phonons, so the emission peaks at 1.49 eV. Of that relaxation, 0.40 eV is the correction for the cell's size, mostly for the ions' polarisation beyond it. The motion and its forces are only those within the cell. By the forces that set off that motion, the phonons' mean energy is 85 meV, and so the Huang–Rhys factor is 16. That makes the band 0.80 eV wide at half its height in the cold, and 0.83 eV at 300 K. The two states' parabolas cross 0.41 eV up, which is the classical barrier to capture without light. Any error in HSE06's gap passes into these energies. Stiff modes rule the phonons' mean energy, so the Huang–Rhys factor is a lower bound. This isn't the light of a transition within Pd's own d or f shells, which wasn't calculated. This hybrid's light, as it's calculated here, wasn't checked against measurement.", "At a charge of +1 at least one starting structure didn't settle, or moved atoms too far out for this cell, and is left out. Where Pd has a partly filled d or f shell, its levels are less sure, since its starting structures and spins come from semilocal functionals, and a hybrid too can misplace such a shell. Much of the conduction-band bottom lies on La, whose 4f levels r²SCAN misplaces, so the defect's levels are less sure than usual.", "HSE06 often makes so wide a gap too narrow, by a few tenths of an eV or, in the widest, by over 2 eV, so levels may lie further from one edge or both than is given, and one just inside the true gap may be missed."], "on DD-RSH-CAM": ["Our DFT code then relaxed the perfect cell and six of the defect's structures in DD-RSH-CAM, on the same lattice. The perfect cell's atoms moved by up to 0.02 Å, which gained 0.02 eV, and the defect's structures were given the same moves beforehand. The valence-band top and the gap of 6.42 eV are DD-RSH-CAM's by our DFT code for the crystal's own cell, whose atoms were relaxed likewise, but on a k-mesh and with its symmetry kept. That widened the gap by 0.10 eV. DD-RSH-CAM's share of exact exchange falls from 100% at short range to 23% at long range, which is the inverse of the crystal's electronic permittivity, and is half way between at 0.3 Å.", "At each structure's end our DFT code searched for a lower electronic state, with the net spin free. The atoms were held in that search, so it can miss a state that is lower only once they have moved. For the states that count it found none more than 0.03 eV lower.", "At a charge of −2 the defect was also relaxed from the structure and spin that it has in HSE06, which gave no clearly lower state that it holds tightly.", "With r²SCAN, VASP also relaxed the states that are stable or nearly so in a larger supercell, of 200 atoms whose images lie 14.2 Å apart, and corrected them likewise. That changed their energies by +0.03 eV at +1, +0.03 eV at 0, −0.03 eV at −1, −0.19 eV at −2 and −0.40 eV at −3. DD-RSH-CAM wasn't run in that cell, and its energies at those charges are given the same changes. A still larger cell might move a level by up to as much again, either way. Any other charge takes the change of the nearest one that was repeated.", "As the Fermi level rises through the gap, the defect's charge goes from +1 to 0, then −1, then −3. (+1/0) lies 3.04 eV above the valence-band top and 3.37 eV below the conduction-band bottom. (0/−1) lies 3.26 eV above the valence-band top and 3.16 eV below the conduction-band bottom. (−1/−3) lies 5.19 eV above the valence-band top and 1.23 eV below the conduction-band bottom. It takes more than one electron at once (negative U), and there the charge −2 lies 0.25 eV higher.", "That puts (+1/0) 2.46 eV, (0/−1) 2.16 eV and (−1/−3) 1.09 eV below HSE06's conduction-band bottom.", "At a charge of −1, with two unpaired electrons and 69% of the atoms' spin on one Pd, it has 6 O at 2.11 Å, where Al had 6 O at 1.90 Å. At a charge of 0, with one unpaired electron and 64% of the atoms' spin on one Pd, it has 6 O at 1.98 to 2.12 Å, where Al had 6 O at 1.90 Å. At a charge of +1, it has 6 O at 1.95 Å, where Al had 6 O at 1.90 Å. At a charge of −3, it has 3 O at 2.08 Å and 1 La at 2.48 Å, where Al had 6 O at 1.90 Å (of which 3 O are now 2.78 to 2.81 Å away), and lies 1.0 Å off the site.", "The defect's own relaxation in DD-RSH-CAM gained 0.06 eV at +1, 0.06 eV at 0, 0.03 eV at −1, 0.14 eV at −2 and 0.06 eV at −3.", "At a charge of −1 the defect can capture a hole from the valence-band top, which frees 3.26 eV. The atoms then move, by 1.9 amu^½ Å in mass-weighted distance, and give 1.36 eV to phonons, so the emission peaks at 1.90 eV. Of that relaxation, 0.41 eV is the correction for the cell's size, mostly for the ions' polarisation beyond it. The motion and its forces are only those within the cell. By the forces that set off that motion, the phonons' mean energy is 78 meV, and so the Huang–Rhys factor is 17. That makes the band 0.77 eV wide at half its height in the cold, and 0.80 eV at 300 K. The two states' parabolas cross 0.67 eV up, which is the classical barrier to capture without light. Any error in DD-RSH-CAM's gap passes into these energies. Stiff modes rule the phonons' mean energy, so the Huang–Rhys factor is a lower bound. This isn't the light of a transition within Pd's own d or f shells, which wasn't calculated. This hybrid's light, as it's calculated here, wasn't checked against measurement.", "At a charge of +1 at least one starting structure didn't settle, or moved atoms too far out for this cell, and is left out. Where Pd has a partly filled d or f shell, its levels are less sure, since its starting structures and spins come from semilocal functionals, and a hybrid too can misplace such a shell. Much of the conduction-band bottom lies on La, whose 4f levels r²SCAN misplaces, so the defect's levels are less sure than usual.", "The charge 0 is stable by only 0.11 eV, which is within this method's error, so it may not be stable at all. In our tests on oxides of Zn, Cd or main-group metals, DD-RSH-CAM's gap was usually wider than the measured one, in nine of them by 0.7 eV on average. So this gap may be too wide, and levels may lie nearer one edge or both than is given."]}, "run_times": ["HSE06 single point, with a search for lower states, in our DFT code, 2 runs (80 atoms): 240 to 1,345 s each on 8 vCPUs (AMD EPYC).", "HSE06 relaxation, with a search for lower states, in our DFT code, 8 runs (80 atoms): 300 to 1,752 s each on 8 vCPUs (AMD EPYC, Intel Xeon).", "HSE06 band edges of the host in our DFT code (10 atoms): 9 s on 16 vCPUs (AMD EPYC).", "HSE06 relaxation of the host's own cell in our DFT code (10 atoms): 35 s on 8 vCPUs (Intel Xeon).", "HSE06 band edges of the host in our DFT code (10 atoms): 36 s on 8 vCPUs (Intel Xeon).", "DD-RSH-CAM single point, with a search for lower states, in our DFT code, 2 runs (80 atoms): 349 to 1,752 s each on 8 vCPUs (AMD EPYC, Intel Xeon).", "DD-RSH-CAM relaxation, with a search for lower states, in our DFT code, 7 runs (80 atoms): 354 to 7,637 s each on 8 vCPUs (AMD EPYC, Intel Xeon).", "DD-RSH-CAM band edges of the host in our DFT code (10 atoms): 19 s on 16 vCPUs (AMD EPYC).", "DD-RSH-CAM relaxation of the host's own cell in our DFT code (10 atoms): 54 s on 8 vCPUs (Intel Xeon).", "DD-RSH-CAM band edges of the host in our DFT code (10 atoms): 38 s on 8 vCPUs (AMD EPYC).", "HSE06 single point of a reference in our DFT code, 2 runs (1 atoms): 11 to 21 s each on 8 vCPUs (AMD EPYC).", "r²SCAN single point, with a search for lower states, in our DFT code, 5 runs (80 atoms): 42 to 244 s each on 8 vCPUs (AMD EPYC, Intel Xeon).", "r²SCAN single point of a reference in our DFT code, 2 runs (1 atoms): 3 s each on 8 vCPUs (AMD EPYC).", "G₀W₀ of the host in our DFT code (10 atoms): 23 s on 16 vCPUs (Intel Xeon).", "G₀W₀ of a doped supercell in our DFT code (80 atoms): 117 s on 16 vCPUs (Intel Xeon)."]}